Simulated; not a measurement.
{"formula": "NiCuZn5", "space_group": "P4/mmm", "property": "plasma frequency and Fermi velocity", "method": {"name": "r²SCAN", "program": "The DFT code and BoltzTraP2 26.3.1", "known_error": "In our tests on 28 metals, its plasma frequencies missed the measured ones by 13% in the median and were mostly too high, most of all in the magnets Fe and FeSn, at 1.7 and 2.6 times the measured."}, "notes": ["BoltzTraP2 interpolated the bands from 1230 irreducible k-points. The sums over the Fermi surface are at 300 K, without spin–orbit coupling. The plasma frequency is Drude's, unscreened. All electrons are taken to have one mean free path λ, which isn't calculated. Correlations that make electrons heavier are left out."], "structure": {"cell": {"a": 4.128, "c": 5.659}, "sites": [["Ni", "1a", 0, 0, 0], ["Cu", "1d", 0.5, 0.5, 0.5], ["Zn", "1b", 0, 0, 0.5], ["Zn", "4i", 0, 0.5, 0.2261]], "relaxed_in": "r²SCAN", "starting_structure": "a calculated one from the Alexandria database"}, "values": {"plasma_frequency_eV": 8.03, "rms_fermi_velocity_1e5_m_per_s": 9.9, "resistivity_times_mean_free_path_1e-16_ohm_m2": 7.97, "lowest_plasma_frequency_eV": 7.6, "highest_plasma_frequency_eV": 8.24, "resistivity_times_mean_free_path_along_best_axis_1e-16_ohm_m2": 7.68, "resistivity_times_mean_free_path_along_worst_axis_1e-16_ohm_m2": 8.62}, "ground_state": {"method": "r²SCAN", "program": "dft", "energy_above_hull_meV_per_atom": 111, "magnetic_order": "none"}, "notes_on_the_results": {"notes": ["The plasma frequency is 8.24 eV in the ab plane and 7.60 along c, with a root mean square of 8.03. On their own k-mesh, these sums have 0.35 states per eV and atom at the Fermi level.", "The resistivity times λ is 7.68 × 10⁻¹⁶ Ω m² in the ab plane and 8.62 along c, with a harmonic mean of 7.97."]}, "run_times": {"this_property": ["r²SCAN single point with band energies, 2 runs (7 atoms, 490 k-points): 15 s (bands at 84 k-points) and 16 s (bands at 189 k-points) on 4 vCPUs (AMD EPYC).", "r²SCAN single point with band energies, 5 runs (7 atoms, 490 k-points): from 6 s (bands at 486 k-points) to 11 s (bands at 1,230 k-points) on 16 vCPUs (AMD EPYC), summing to 48 s.", "BoltzTraP2, band interpolation and Boltzmann transport, 4 runs (7 atoms, 6 bands): from 13 s (84 irreducible k-points) to 26 s (486 irreducible k-points) on 4 vCPUs (Intel Xeon), summing to 75 s.", "Together these used 20 vCPU-minutes."]}}